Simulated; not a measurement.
{"step": "MoBr4* + SiH3* → MoBr3* + SiH3Br*", "face": "Mo₅Si₃(110)", "about": "Part of a network of reactions for the thermal atomic layer deposition of Mo5Si3 on itself. The slab was cut from the crystal at rev-vdW-DF2's lattice (a = 9.661, c = 4.905 Å), and is 6.8 Å thick, with its lowest 39% of atoms held and Si outermost. In rev-vdW-DF2 it had the lowest surface energy of 18 endings of 3 low-index faces that aren't polar, each in its smallest cell, at chemical potentials midway between those of the film's equilibria with its two neighbouring solids. In rev-vdW-DF2's tests of this slab with Cl, CO and an adatom, a finer k-mesh than the energies' moved an energy of adsorption by up to 0.01 eV (0.7%), a wider cell (where the site was the same) by 0.010 eV (0.5%), and more held layers by 0.11 eV (5.8%), where the percentages are of those energies' mean size.", "method": "Plane-wave PAW DFT in our DFT code. rev-vdW-DF2 made the structures and vibrations, from starts that learned potentials proposed, and r²SCAN+rVV10, optB88-vdW and RPBE are single points on those structures. optB88-vdW is close kin to rev-vdW-DF2, so their agreement shows little, and RPBE has no dispersion, so it binds large fragments too weakly. A star marks what is adsorbed. Each fragment is alone in its cell on a clean face, where a film that grows is crowded and rough. Energies are electronic, with no zero-point energy unless they say so. The slab is Mo30Si24, with its lowest 21 atoms held, in a cell of 1.01 nm² by 22.5 Å, with a dipole correction. Its k-mesh is 2×2 shifted for structures and 3×3 for energies, which are extrapolated from a Gaussian smearing of 0.2 eV. Each energy had a search for lower electronic states. rev-vdW-DF2's also tested for a magnet, and the other methods have spin only where it found one. Wavenumbers are with the slab held still, so by the reduced mass the stretch of a bond to one of its atoms is too low, by up to about half where that atom is much the lighter. Reactants and products are each at their lowest found, and apart, from runs that aren't among those timed here. For a metal complex that any cycle doses, a whole silane, H2, O2, O3 and N2O, that is only among the forms in which it lands from the gas. Atoms count as bonded within 1.22 times the sum of their covalent radii plus 0.1 Å, and hollows of different stacking aren't told apart.", "search": "The learned potential PET-MAD began 18 scans and 40 guesses with the bonds half made, and refined the lowest, which it also tried at 24 other places. Another learned potential climbed from 32 copies of the lowest tops. DFT tried 2 of the lowest paths, and a lower one may exist. Moves between sites and conformers are taken to be faster than the step. One calculator jumped between all these structures, which is the likely cause of any warning on its trajectory's energy.", "known_errors": ["Against 15 barriers of small molecules on Ru, Rh, Ir and NiAl, derived from measurements (three are those of functionals that match molecular beams, one of them RPBE), the mean absolute error was 0.41 eV (46% of the mean size) in rev-vdW-DF2, 0.50 (55%) in r²SCAN+rVV10, 0.35 (39%) in optB88-vdW and 0.16 (18%) in RPBE. On average rev-vdW-DF2 put the 7 from the gas 0.56 eV (77%) too low, the 5 splittings on the surface 0.29 eV (31%) too low and the 3 recombinations 0.28 eV (22%) too high. In rev-vdW-DF2, 29 differences between them of over 0.2 eV (0.87 on average) were 58% off, and 86% had the right sign. So rev-vdW-DF2 missed our pass mark (0.2 eV and 25%, with differences under 50% off and 85% right in sign). RPBE met it. Trends between faces are barely tested. No measured case had a halogen, a precursor or a large ligand, or was on Mo or a silicide.", "In all 26 whole reactions that were checked against tabulated enthalpies (of metal halides, carbonyls and RuO₄), all four methods put the way from the gaseous precursor to the film too far uphill, by a mean 1.6 to 1.9 eV a molecule (47% to 57% of the mean size). Their spread doesn't show this error, and how it's shared among the steps is unknown.", "A random 162 steps were searched again on PET-MAD alone, about three times as hard and from another seed. In rev-vdW-DF2 its top was over 0.1 eV lower (about 14% of a typical barrier) in 24, and that much higher in 11. Only 10 of the lower ones were converged saddles that lead to the products, and those were at most 0.5 eV lower.", "As a test of the program alone, VASP made r²SCAN+rVV10 single points on the same structures for 1099 steps of smaller fragments without spin. Its barriers differed from our DFT code's by a mean 0.004 eV (0.6% of their mean size), and by at most 0.03."], "outcome": "The top is a saddle that was converged on DFT's forces, with a negative curvature along its mode. DFT relaxations from its two sides gave the structures before and after it. Those could stop at 0.05 eV/Å, so either may be a shelf and no true minimum.", "top_above_the_reactants_eV": {"rev-vdW-DF2": 1.22, "r²SCAN+rVV10": 1.2, "optB88-vdW": 1.26, "RPBE": 1.28, "range": "0.08 eV, 6% of their mean size (0.06 eV without RPBE)"}, "reaction_energy_eV": {"rev-vdW-DF2": -1.19, "r²SCAN+rVV10": -1.31, "optB88-vdW": -1.01, "RPBE": -1.08, "range": "0.30 eV, 26% of their mean size (0.30 eV without RPBE)", "signs": "agree"}, "rates": {"about": "By transition-state theory, at kT/h over the highest in free energy of the top and the two sides, with no tunnelling, diffusion or count of equivalent paths. Where two fragments meet, a constant is per site, and is to be multiplied by both coverages. The adsorbate's atoms vibrate harmonically on a rigid slab, with imaginary modes and those under 50 cm⁻¹ raised to that, which understates the entropy of what is loosely bound.", "°C": [200, 300, 400], "forward": {"rev-vdW-DF2_zero_point_change_to_the_top_eV": -0.06, "rev-vdW-DF2_prefactor_over_the_top_at_300_°C_per_s": "2.5e+12", "log10_rate_constant_per_s": {"rev-vdW-DF2": [0.0, 2.2, 3.7], "r²SCAN+rVV10": [0.2, 2.4, 3.9], "optB88-vdW": [-0.5, 1.8, 3.4], "RPBE": [-0.7, 1.6, 3.3], "range": [0.9, 0.8, 0.6], "range_without_RPBE": [0.7, 0.6, 0.5]}}, "backward": {"rev-vdW-DF2_zero_point_change_to_the_top_eV": -0.04, "rev-vdW-DF2_prefactor_over_the_top_at_300_°C_per_s": "7.4e+12", "log10_rate_constant_per_s": {"rev-vdW-DF2": [-12.4, -7.9, -4.8], "r²SCAN+rVV10": [-13.5, -8.8, -5.6], "optB88-vdW": [-10.9, -6.7, -3.8], "RPBE": [-11.9, -7.6, -4.5], "range": [2.6, 2.1, 1.8], "range_without_RPBE": [2.6, 2.1, 1.8]}}}, "in_rev-vdW-DF2": {"apart": {"MoBr4*": "Mo to 1 Mo and 2 Si; Br to 2 Mo", "SiH3*": "Si to 2 Mo; H to 1 Mo", "MoBr3*": "Mo to 3 Mo and 3 Si; Br to 2 Mo (×2)", "SiH3Br*": "Si to 2 Mo; H to 1 Mo (×2)"}, "along_the_path": {"before": {"eV_against_the_top_on_the_structures_mesh": -0.81, "parting_Mo1–Br5_Å": 2.65, "forming_Br5–Si6_Å": 4.11, "bonded": "Mo to 1 Mo and 2 Si; Br to 1 Si; Br to 2 Mo; Si to 2 Mo and 1 Si; H to 1 Mo (×2)"}, "top": {"eV_against_the_top_on_the_structures_mesh": 0.0, "parting_Mo1–Br5_Å": 2.66, "forming_Br5–Si6_Å": 2.83, "bonded": "Mo to 1 Mo and 2 Si; Br to 1 Si; Si to 2 Mo and 1 Si; H to 1 Mo (×2)"}, "after": {"eV_against_the_top_on_the_structures_mesh": -0.78, "parting_Mo1–Br5_Å": 4.35, "forming_Br5–Si6_Å": 2.26, "bonded": "Mo to 1 Mo and 2 Si; Br to 2 Mo; Si to 2 Mo; H to 1 Mo; H to 1 Mo and 1 Si"}}, "at_the_top": {"bonds_to_the_slab_Å": {"Mo1–Si(s)": [2.43, 2.5], "Mo1–Mo(s)": [3.16], "Br2–Si(s)": [2.66], "Si6–Mo(s)": [2.38, 2.64], "Si6–Si(s)": [2.85], "H8–Mo(s)": [1.83], "H9–Mo(s)": [1.76]}, "own_bonds_Å": {"Mo1–Br2": 2.69, "Mo1–Br3": 2.48, "Mo1–Br4": 2.51, "Mo1–Br5": 2.66, "Br5–Si6": 2.83, "Si6–H7": 1.49, "Si6–H8": 1.64}, "bader_charge_e": -0.97, "bader_charges_e": {"Mo1": 0.89, "Br2": -0.44, "Br3": -0.43, "Br4": -0.45, "Br5": -0.49, "Si6": 1.38, "H7": -0.58, "H8": -0.56, "H9": -0.29}, "work_function_eV": {"clean": 4.92, "with_it": 5.34}, "d_band_centre_of_the_bonded_atoms_when_clean_eV": -0.32, "moment_of_the_cell_μB": 0.75, "largest_move_of_a_slab_atom_Å": 0.25, "wavenumbers_cm-1": "34i 27 44 53 64 73 85 91 97 112 121 136 143 194 215 242 250 263 333 410 576 615 675 1408 1495 1663 2170", "structure_Å": "Mo1 0.00 0.00 1.92; Br2 1.29 -2.28 2.53; Br3 -1.91 -0.92 3.20; Br4 -0.63 2.39 2.33; Br5 2.51 0.87 2.00; Si6 4.66 -0.77 1.17; H7 4.85 -0.87 2.64; H8 3.94 -2.24 1.02; H9 6.54 -0.82 0.83; Mo(s) 0.58 0.99 -1.03; Si(s) -0.05 -1.43 -0.04; Si(s) -1.71 0.30 0.12; Si(s) 1.72 -3.14 0.05; Si(s) 3.22 0.32 -1.03; Mo(s) 5.97 -0.34 -0.77; Mo(s) 4.05 -2.41 -0.80"}}, "run_times": ["a search for a fragment's poses with the learned potential PET-MAD (59 atoms): 985 s on 16 vCPUs (Intel Xeon).", "a search for a step's saddles with the learned potential PET-MAD (63 atoms): 1,506 s on 16 vCPUs (AMD EPYC).", "rev-vdW-DF2 search for a saddle and its ends in our DFT code, with the learned potential PET-MAD choosing the steps, 2 runs (63 atoms): 819 to 3,288 s each on 16 vCPUs (Intel Xeon).", "rev-vdW-DF2 relaxation of a slab in our DFT code (54 atoms): 20 s on 16 vCPUs (AMD EPYC).", "rev-vdW-DF2 single point on a slab in our DFT code, with a search for lower electronic states, 3 runs (54 to 63 atoms): 14 to 134 s each on 16 vCPUs (AMD EPYC, Intel Xeon).", "r²SCAN+rVV10 single point on a slab in our DFT code, with a search for lower electronic states, 2 runs (54 to 63 atoms): 105 to 230 s each on 16 vCPUs (AMD EPYC, Intel Xeon).", "optB88-vdW single point on a slab in our DFT code, with a search for lower electronic states, 2 runs (54 to 63 atoms): 19 to 130 s each on 16 vCPUs (AMD EPYC).", "RPBE single point on a slab in our DFT code, with a search for lower electronic states, 2 runs (54 to 63 atoms): 16 to 232 s each on 16 vCPUs (AMD EPYC, Intel Xeon).", "searches for saddles and their ends with a learned potential, and not DFT (63 atoms): 19 s on one shared H100.", "rev-vdW-DF2 force constants of an adsorbate by finite differences in our DFT code, 2 runs (63 atoms): 430 to 1,071 s each on 16 vCPUs (Intel Xeon)."]}